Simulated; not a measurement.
{"formula": "ScN", "space_group": "Fm-3m", "property": "point defect", "of": {"defect": "Zr on Sc's site"}, "method": {"name": "HSE06 supercell at one k-point, with the atoms relaxed from where r²SCAN left them after a search in PBEsol, and corrected for its size, with r²SCAN's changes of energy in a larger supercell of 128 atoms", "program": "VASP 6.6.1, with our DFT code for the band gap and the permittivities, and pydefect 0.10.1 for the correction", "known_error": "Twenty donors' levels were 0.13 eV from measured ones on average, but the eight deeper than 0.1 eV were 0.3 off and the worst 1.2; those tests had no larger supercell and no relaxation in the hybrid."}, "notes": ["Charges from +1 to −1 were calculated, in a supercell of 54 atoms whose images lie 9.5 Å apart. There, at one mean-value k-point, away from Γ, VASP relaxed seven defect structures with PBEsol, and then, with r²SCAN, the best at each charge that the defect held. A relaxation stops, often at its first step in the second functional, once it is predicted to gain under 4 meV more in the first or 8 meV in the second, and that gain is counted. One that runs out of steps may have up to 50 meV left. The size correction (after Kumagai and Oba) uses a static permittivity of 50.", "Only the nearest neighbours are listed, so longer bonds may be left out.", "A shallow level's depth isn't the hybrid's own, since the model takes its mass and permittivity from the study in r²SCAN."], "caution": "Some of these results are doubtful; see the notes after them.", "structure": {"cell": {"a": 4.498}, "sites": [["Sc", "4a", 0, 0, 0], ["N", "4b", 0.5, 0.5, 0.5]], "relaxed_in": "r²SCAN", "starting_structure": "a measured one from the Crystallography Open Database"}, "values": {"host_band_gap_eV": 0.92, "stable_charges": [1, 0], "further_charges_may_be_stable": true, "transition_levels": [{"charges": "+1/0", "above_valence_band_eV": 0.92, "below_conduction_band_eV": 0.0, "kind": "shallow donor"}]}, "ground_state": {"method": "r²SCAN", "program": "our DFT code", "energy_above_hull_meV_per_atom": 0, "magnetic_order": "none"}, "notes_on_the_results": {"notes": ["VASP then relaxed the perfect cell and two of the defect's structures in HSE06, on the same lattice. The perfect cell's atoms hardly moved. The valence-band top is the perfect cell's highest level, moved by r²SCAN's step from its k-point to the true top, and the gap of 0.9 eV is HSE06's by our DFT code.", "With r²SCAN, VASP also relaxed the states that are stable or nearly so in a larger supercell, of 128 atoms whose images lie 12.7 Å apart, and corrected them likewise. That changed their energies by −0.03 eV at +1. HSE06 wasn't run in that cell, and its energies at those charges are given the same changes.", "As the Fermi level rises through the gap, the defect's charge goes from +1 to 0. (+1/0) is shallow: no deeper state of its electron was found, and a hydrogen-like model with a calculated band mass of 0.25 free-electron masses binds it by under 0.01 eV. No negative state was found to be stable in the gap.", "Counting from the valence-band top, the study from r²SCAN's energies, in the same gap, has (+1/0) shallow, under 0.01 eV from the conduction-band bottom by a hydrogen-like model.", "At a charge of +1, it has 6 N at 2.23 Å, where Sc had 6 N at 2.25 Å.", "In HSE06 some of the charge is in a band at a charge of 0, so that state is left out.", "The defect's own relaxation in HSE06 gained 0.00 eV at +1.", "Where Zr has a partly filled d or f shell, its levels are less sure, since its starting structures and spins are r²SCAN's, and a hybrid too can misplace such a shell. At a charge of −1 the extra electrons spread widely from each of the search's usual starting structures that settled in PBEsol, whose conduction band lies too low. So three distorted starting structures were relaxed again at a k-point where that band lies 0.48 eV higher. None gave a settled structure with those electrons localised in the gap. A DX centre isn't ruled out.", "These further numbers aren't settled. A state at a charge of 0 isn't counted, since some of the charge is in a band. If it is counted, then by HSE06's own states, at +1 and 0, (+1/0) lies 0.67 eV inside the conduction band. The energy of so spread an electron depends on the cell. At its one k-point, the perfect crystal's lowest empty level lies 0.99 eV above the conduction-band bottom, and the electron gains up to 0.21 eV by exchange with itself.", "The remaining notes are on the crystal's structure and ground state.", "In r²SCAN, a gap as narrow as this crystal's is often half the real one, or less."]}, "run_times": {"this_property": ["Our DFT code, r²SCAN single point (2 atoms, 7×7×7 k-mesh): 4 s on 4 vCPUs (AMD EPYC).", "Our DFT code, HSE06 single point with band energies (2 atoms, 9×9×9 k-mesh, bands at 1 k-point): 7 s on 16 vCPUs (AMD EPYC).", "Our DFT code, r²SCAN single point with band energies (2 atoms, 9×9×9 k-mesh, bands at 4 k-points): 3 s on 4 vCPUs (AMD EPYC).", "Our DFT code, r²SCAN DFPT Γ-point phonons, permittivity and Born charges with their ground state (2 atoms, 10×10×10 k-mesh, 14×14×14 k-mesh for the density and further k-points of its own for the field's response): 13 s on 4 vCPUs (AMD EPYC).", "pydefect, finite-size charge corrections, 8 runs: 2 to 3 s each on 4 vCPUs (AMD EPYC), summing to 18 s.", "Its runs, timed or not, include those on the perfect crystal, and the semilocal search for the defect's structures."]}}